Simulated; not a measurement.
{"formula": "Rb3NaU2Se6", "space_group": "C2/m", "property": "band gap", "method": {"name": "HSE06, without phonons or spin–orbit coupling", "program": "dft", "known_error": "We have no test on such magnets, and in our tests on four magnetic dioxides of actinides HSE06 missed the measured gap by 0.3 eV on average."}, "notes": ["HSE06 with spin–orbit coupling isn't set up here for magnets.", "Spin–orbit coupling, which is left out, splits a partly filled f shell, and may change this gap markedly.", "The remaining notes are on the crystal's structure and ground state.", "A partly filled 5f shell has several states in r²SCAN, and a calculation can end in one that is up to 0.1 eV per atom above the lowest, with another gap and another ranking of the magnetic orders.", "The ground state's moments on uranium are the spins alone, without the orbital moments that spin–orbit coupling brings. The real moments on uranium, and their order, may be quite different, or they may vanish.", "r²SCAN puts the filled 5f levels of uranium too high and the empty ones too low, which can close a gap, and then makes its magnetic order unreliable.", "The ground state's two gaps alone don't show whether spin–orbit coupling has inverted the bands.", "r²SCAN+rVV10 can give a metal moments that are too large, or that the real one lacks, and can choose the wrong order."], "caution": "Some of these results are doubtful; see the notes after them.", "values": {"band_gap_eV": 2.16, "gap_type": "direct", "valence_top_at": "Γ", "conduction_bottom_at": "Γ", "least_direct_gap_eV": 2.16, "band_gap_with_spin_orbit_eV": null}, "structure": {"cell": {"a": 7.403, "b": 12.808, "c": 8.23, "beta": 107.27}, "sites": [["Rb", "2a", 0, 0, 0], ["Rb", "4g", 0, 0.3436, 0], ["Na", "2d", 0, 0.5, 0.5], ["U", "4h", 0, 0.1675, 0.5], ["Se", "4i", 0.2104, 0, 0.695], ["Se", "8j", 0.2453, 0.3214, 0.7006]], "relaxed_in": "r²SCAN+rVV10", "starting_structure": "a calculated one from the Alexandria database"}, "ground_state": {"method": "r²SCAN+rVV10", "program": "dft", "energy_above_hull_meV_per_atom": 0, "band_gap_eV": 0.0, "band_gap_with_spin_orbit_eV": 0.12, "magnetic_order": "ferromagnetic"}, "notes_on_the_results": {"notes": ["Both edges belong to the majority spin.", "HSE06's state is the lower of two that were found with the d or f orbitals filled differently, by 53 meV per atom.", "The structure was relaxed as a metal's, since r²SCAN+rVV10 leaves it no gap.", "The remaining notes are on the crystal's structure and ground state.", "The gap depends on the magnetic order: on the k-points of the final runs in r²SCAN+rVV10, an order with opposed spins at +18.9 meV per U has a gap of about 0.4 eV, where the given order has none.", "The ground state's bands, in r²SCAN+rVV10, touch or overlap only slightly, and that functional can close a real gap."]}, "run_times": {"this_property": ["HSE06 single point with band energies (12 atoms, 45 k-points, bands at 8 k-points, spin-polarised): 18 min on 16 vCPUs (Intel Xeon).", "HSE06 single point with band energies (12 atoms, 45 k-points, bands at 8 k-points, spin-polarised): 30 min on 32 vCPUs (Intel Xeon).", "PBEsol+U single point, 2 runs (12 atoms, 8 k-points, spin-polarised): 21 s to 4.2 min each on 4 vCPUs (Intel Xeon).", "PBEsol+U search for the lowest filling of the orbitals (12 atoms, 8 k-points, spin-polarised, light settings): 7.0 min on 4 vCPUs (Intel Xeon).", "Together these used 22 vCPU-hours."]}}